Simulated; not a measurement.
{"formula": "Y5ZnTe4", "space_group": "I4/m", "property": "plasma frequency and Fermi velocity", "method": {"name": "r²SCAN+rVV10", "program": "The DFT code and BoltzTraP2 26.3.1", "known_error": "In our tests on 28 metals, its plasma frequencies missed the measured ones by 13% in the median and were mostly too high, most of all in the magnets Fe and FeSn, at 1.7 and 2.6 times the measured."}, "notes": ["BoltzTraP2 interpolated the bands from 112 irreducible k-points. The sums over the Fermi surface are at 300 K, without spin–orbit coupling. The plasma frequency is Drude's, unscreened. All electrons are taken to have one mean free path λ, which isn't calculated. Correlations that make electrons heavier are left out."], "values": {"plasma_frequency_eV": 2.37, "rms_fermi_velocity_1e5_m_per_s": 4.36, "resistivity_times_mean_free_path_1e-16_ohm_m2": 40.2, "lowest_plasma_frequency_eV": 2.29, "highest_plasma_frequency_eV": 2.53, "resistivity_times_mean_free_path_along_best_axis_1e-16_ohm_m2": 33.7, "resistivity_times_mean_free_path_along_worst_axis_1e-16_ohm_m2": 44.5}, "structure": {"cell": {"a": 9.652, "c": 6.094}, "sites": [["Y", "2a", 0, 0, 0], ["Y", "8h", 0.2234, 0.4043, 0], ["Zn", "2b", 0, 0, 0.5], ["Te", "8h", 0.0912, 0.6942, 0]], "relaxed_in": "r²SCAN+rVV10", "starting_structure": "a calculated one from the Alexandria database"}, "ground_state": {"method": "r²SCAN+rVV10", "program": "dft", "energy_above_hull_meV_per_atom": 17, "magnetic_order": "none"}, "notes_on_the_results": {"notes": ["The plasma frequency is 2.29 eV in the ab plane and 2.53 along c, with a root mean square of 2.37. On their own k-mesh, these sums have 0.32 states per eV and atom at the Fermi level.", "The resistivity times λ is 44.5 × 10⁻¹⁶ Ω m² in the ab plane and 33.7 along c, with a harmonic mean of 40.2."]}, "run_times": {"this_property": ["r²SCAN+rVV10 single point with band energies, 3 runs (10 atoms, 160 k-points): from 10 s (bands at 42 k-points) to 22 s (bands at 320 k-points) on 16 vCPUs (AMD EPYC), summing to 43 s.", "BoltzTraP2, band interpolation and Boltzmann transport, 2 runs (10 atoms, 6 bands): 3 s (42 irreducible k-points) and 3 s (112 irreducible k-points) on 4 vCPUs (AMD EPYC).", "Together these used 12 vCPU-minutes."]}}